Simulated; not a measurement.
{"formula": "NiPt", "space_group": "P4/mmm", "property": "relaxed structure and formation energy", "method": {"name": "r²SCAN", "program": "our DFT code", "known_error": "On magnetic metals in our tests, it missed measured formation enthalpies by 0.08 eV per atom and volumes by 2% on average. Its competing phases and elements may have used one too. Put on one zero, their energies agreed within 0.13 meV per atom in nine of ten, but about one magnetic run in fifty ended in another state."}, "notes": ["A learned potential took the relaxation's first steps, and DFT finished it. No distortion of lower symmetry was looked for, except any that an order of spins or orbitals brings, so the crystal may be unstable against one.", "The values with spin–orbit coupling rest on a further run, with no atom moved and the spins started along c. All the others leave it out.", "The hull is built from a list of measured and predicted phases of these elements, in the same method. Most of those were relaxed by a learned potential and then loosely by DFT, which in a few left the potential's cell as it was.", "In our tests the cohesive energies of 22 transition metals missed by 0.4 eV per atom on average, and a compound carries its elements' errors in proportion.", "The states at the Fermi level are averaged over about 0.1 eV.", "The formation energy is relative to ferromagnetic fcc Ni and fcc Pt.", "r²SCAN can give a metal moments that are too large, or that the real one lacks, and can choose the wrong order."], "caution": "Some of these results are doubtful; see the notes after them.", "structure": {"cell": {"a": 2.71, "c": 3.572}, "sites": [["Ni", "1a", 0, 0, 0], ["Pt", "1d", 0.5, 0.5, 0.5]], "relaxed_in": "r²SCAN", "before_relaxation": {"source": "a calculated one from the Materials Project", "space_group": "P4/mmm", "cell": {"a": 2.71, "c": 3.578}, "sites": [["Ni", "1a", 0, 0, 0], ["Pt", "1d", 0.5, 0.5, 0.5]]}}, "values": {"formation_energy_eV_per_atom": -0.132, "energy_above_hull_meV_per_atom": 0, "cohesive_energy_eV_per_atom": 5.3, "band_gap_eV": 0.0, "states_at_fermi_level_per_eV_per_atom": 1.01, "unenhanced_sommerfeld_coefficient_mJ_per_K2_per_mol_of_atoms": 2.37, "density_g_per_cm3": 16.06, "volume_Å3_per_atom": 13.12, "magnetic_order": "ferromagnetic", "kind_of_order_is_decided_in_this_method": true, "net_moment_μB_per_formula_unit": 1.29, "formation_energy_with_spin_orbit_eV_per_atom": -0.124, "band_gap_with_spin_orbit_eV": 0.0, "states_at_fermi_level_with_spin_orbit_per_eV_per_atom": 1.0, "dimensions_of_bonding": 3, "is_polar": false, "nearest_neighbours_Å": {"Ni–Pt": 2.62}, "neighbours": {"Ni": "8 Pt at 2.62 Å and 4 Ni at 2.71 Å [cuboctahedron]", "Pt": "8 Ni at 2.62 Å and 4 Pt at 2.71 Å [cuboctahedron]"}, "lowest_mixture_of_other_formulas": [{"formula": "Ni4Pt3", "space_group": "Immm", "share_of_atoms": 0.636, "formation_energy_eV_per_atom": -0.113, "structure_is_from": "Alexandria"}, {"formula": "Ni3Pt5", "space_group": "P4/mmm", "share_of_atoms": 0.364, "formation_energy_eV_per_atom": -0.125, "structure_is_from": "Alexandria"}], "energy_above_that_mixture_meV_per_atom": -14}, "measured": ["The measured enthalpy of formation is −0.096 eV per atom, at 298 K, taken here to be of the form with space group P4/mmm (quoted by Shang et al., Physical Review B, 2011).", "Measurements find no magnetic order, at 1.5 and 4.2 K, by magnetisation in high fields (Gillespie et al., AIP Conference Proceedings, 1972).", "The measured temperature of disordering is 918 K (quoted by Sadhukhan et al., arXiv:1705.06549, 2017).", "A measured enthalpy of formation is usually for about 298 K, and from the elements in their standard states. It includes zero-point motion and the heat that the compound and its elements take up from 0 K, which a calculated formation energy leaves out.", "Measured on Pt0.5Ni0.5 (alloy, disordered fcc, Fm-3m): Sommerfeld coefficient 12.81 mJ/(K²·mol of atoms) (polycrystal, disordered, low-temperature specific heat).", "Measured on Pt0.5Ni0.5 (alloy, disordered fcc, Fm-3m): band gap 0 eV (a metal, no gap).", "Measured on Pt0.5Ni0.5 (alloy, Fm-3m): formation enthalpy -9.264 kJ/mol, or -0.09601 eV/atom (298 K, solid solution, from solid Pt and Ni).", "Measured on Pt0.5Ni0.5 (alloy, Fm-3m): formation enthalpy -9.264 kJ/mol (298 K, solid solution, from solid Pt and Ni).", "Measured on NiPt (disordered, Fm-3m): saturation moment per atom 0.25 μB (disordered, vibrating sample magnetometer).", "Measured on Ni0.5Pt0.5 (alloy, Fm-3m): saturation moment per atom 0.22 μB (average moment per atom)."], "repeats": [{"of": "relaxation and ground state", "report": ["VASP relaxed NiPt again in r²SCAN, from our DFT code's structure but with its own starting spins, with VASP's own PAW files and energies of the elements. Our DFT code's values are in brackets.", "It has space group P4/mmm, with a = 2.709 Å (2.710 Å), c = 3.575 Å (3.572 Å).", "Formation energy: −0.131 eV per atom (−0.132).", "Volume: 13.11 Å³ per atom (13.12).", "Gap: 0.00 eV (0.00).", "Net moment: 1.29 μB per formula unit (1.29).", "Largest site moment: 0.97 μB (0.97).", "Magnetism: ferromagnetic, with a net moment of 1.29 μB per formula unit (μ₀M = 0.572 T). The moments within atomic spheres, whose radii are about 0.4 of each atom's shortest bond and so grow with it, are Ni 0.97, Pt 0.40 μB.", "This is the lowest state found from 11 collinear starts. On the structure relaxed from parallel spins, rougher runs with fewer k-points give the states these energies in meV per Ni, by the share of Ni–Ni pairs that are opposed: parallel, 0; all at 2.71 Å and all at 3.57 Å (no moment on Pt), +36; none at 2.71 Å and all at 3.57 Å (no moment on Pt), +58; half at 2.71 Å and none at 3.57 Å (no moment on Pt), +67. With each relaxed and with the full k-points, the best other state lies 34 meV per Ni higher. The list leaves out further states, from +76 up."], "run_times": {"this_calculation": ["The learned potential PET-OMat, finite-difference Hessian to precondition DFT's relaxation, 6 runs: from 8 s to 12 s (both of those: 2 atoms) on 4 vCPUs (Intel Xeon), summing to 58 s."]}}], "notes_on_the_results": {"notes": ["Learned potentials relaxed some other structures of this formula and put them higher, and DFT didn't calculate them, so one may still be lower. The nearest is in space group R-3m, and is estimated to lie about 30 meV per atom higher.", "The relaxed crystal is itself among the listed phases, one from the Materials Project, and the Materials Project or the COD lists a sample in its space group."]}, "run_times": {"relaxation_and_ground_state": ["Our DFT code, r²SCAN single point, 14 runs: from 4 s (2 atoms, 2,592 k-points, light settings) to 17 s (8 atoms, 648 k-points, spin-polarised, light settings) on 4 vCPUs, summing to 2.7 min.", "Our DFT code, r²SCAN relaxation, 5 runs (spin-polarised): from 12 s (2 atoms, 3,380 k-points, 5 steps) to 37 s (2 atoms, 7,514 k-points, 5 steps) on 4 vCPUs, summing to 2.1 min.", "Our DFT code, r²SCAN relaxation (4 atoms, 3,888 k-points, spin-polarised, 7 steps): 27 s on 16 vCPUs (AMD EPYC).", "Our DFT code, r²SCAN single point (2 atoms, 2,592 k-points, spin-polarised, light settings): 7 s on 4 vCPUs (AMD EPYC).", "Our DFT code, r²SCAN single point with band energies (2 atoms, 7,776 k-points, bands at 648 k-points, spin-polarised): 42 s on 4 vCPUs (AMD EPYC 7R43).", "Our DFT code, r²SCAN single point with density of states (2 atoms, 5,324 k-points, spin-polarised): 25 s on 4 vCPUs (Intel Xeon Platinum 8488C).", "Our DFT code, r²SCAN+SOC single point with density of states (2 atoms, 5,324 k-points): 13 s on one H100 GPU.", "Together these used 31 vCPU-minutes and 13 s of an H100."]}}